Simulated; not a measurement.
{"formula": "FeNi7", "space_group": "Fm-3m", "property": "surface energy and work function", "of": {"face": "(1 1 0)", "termination": "half a plane of Ni, with FeNi3 at 1.24 Å beneath it as cut"}, "method": {"name": "r²SCAN on a slab", "program": "dft", "known_error": "In our r²SCAN tests on four faces of Fe and Ni, work functions were 0.25 to 1.0 eV too low, and Fe's mean surface energy matched measurement; other magnets' are untested."}, "notes": ["The slab was started in the crystal's magnetic order, and no other was tried at the face.", "The surface stress is rough: in our test on one face of a metal, it went from 0.8 to 1.9 N/m with the mesh and the thickness.", "The moments are sizes, for each element's outermost atoms, however deep those lie. Each is within a sphere whose radius is about 0.4 of its atom's shortest bond, so a change in that bond at the face changes the value by that alone.", "The cut leaves half of one plane on each side, and a face that ends in a whole plane can have very different values.", "The cut breaks 52.1 Ni–Ni (2.47 Å) and 17.4 Fe–Ni (2.47 Å) bonds per nm², for the two new faces together.", "The slab is bare and stoichiometric. A learned potential (PET-OMat) chose its cut and starting positions, from which r²SCAN relaxed it. A reconstruction may have been missed, and no other thickness was tried.", "The remaining notes are on the crystal's structure and ground state.", "r²SCAN puts the magnetic metals Cr, Fe and Co too low in energy beside many of their compounds, so one that has been made can seem unstable, most of all where that element is among its competing phases.", "r²SCAN can give a metal moments that are too large, or that the real one lacks, and can choose the wrong order."], "values": {"surface_energy_J_per_m2": 2.56, "work_function_eV": 4.51, "tensile_surface_stress_averaged_over_directions_N_per_m": 2.1, "outer_atoms_move_out_from_slab_middle_A": {"Ni": -0.15}, "moment_within_spheres_of_topmost_atoms_μB": {"Ni": 0.88, "Fe": 3.27}, "their_moment_within_spheres_in_the_crystal_μB": {"Ni": 0.78, "Fe": 3.13}}, "structure": {"cell": {"a": 6.991}, "sites": [["Fe", "4a", 0, 0, 0], ["Ni", "4b", 0.5, 0.5, 0.5], ["Ni", "24d", 0, 0.25, 0.25]], "relaxed_in": "r²SCAN", "starting_structure": "a calculated one from the Alexandria database", "slab": {"atoms": 40, "thickness_A": 12.4, "surface_cell": {"a": 4.94, "b": 6.99, "gamma": 90.0}}}, "ground_state": {"method": "r²SCAN", "program": "dft", "energy_above_hull_meV_per_atom": 17, "magnetic_order": "ferromagnetic"}, "notes_on_the_results": {"notes": ["Another cut of this face gives 2.54 J/m², as the mean of its two sides."]}, "run_times": {"this_property": ["The learned potential PET-OMat, first guess at the structure, which DFT may not use (8 atoms): 9 s on 4 vCPUs (AMD EPYC).", "The learned potential PET-OMat, screening and relaxations of candidate slabs, 3 runs (at most 96 atoms): from 18 s (1 face) to 41 s (7 faces) on 16 vCPUs, summing to 99 s.", "r²SCAN relaxation in a fixed cell, 2 runs (24 atoms, 64 k-points, spin-polarised, cell with vacuum, 4 steps): 2.8 to 5.3 min each on 4 vCPUs (Intel Xeon).", "r²SCAN single point, 5 runs (spin-polarised): from 2.1 min (24 atoms, 121 k-points, cell with vacuum) to 15 min (8 atoms, 2,376 k-points) on 4 vCPUs, summing to 25 min.", "r²SCAN relaxation in a fixed cell, 2 runs (40 atoms, 48 k-points, spin-polarised, cell with vacuum, 4 steps): 2.4 to 5.1 min each on 16 vCPUs.", "r²SCAN single point, 2 runs (40 atoms, 88 k-points, spin-polarised, cell with vacuum): 3.2 min each on 16 vCPUs (AMD EPYC).", "Together these used 6.4 vCPU-hours.", "These runs were for 4 cuts of its faces together."]}}